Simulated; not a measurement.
{"formula": "Ca4Zn2Ga", "space_group": "R-3m", "property": "electric field gradients and quadrupole couplings", "method": {"name": "r²SCAN", "program": "dft", "known_error": "In our tests on 74 crystals, 83 quadrupole couplings of various elements lay typically 10% from the measured ones, and within 25% four times in five, though small ones can be far off."}, "notes": ["The gradients are for atoms at rest. Vzz is the tensor's principal value of largest size. A coupling is the size of eQVzz/h, for the isotope's tabulated quadrupole moment Q (Stone, IAEA, INDC(NDS)-0833, 2021). A site's number counts its element's sites in the structure's order."], "caution": "Some of these results are doubtful; see the notes after them.", "structure": {"cell": {"a": 5.148, "c": 25.396}, "sites": [["Ca", "6c", 0, 0, 0.1245], ["Ca", "6c", 0, 0, 0.3753], ["Zn", "6c", 0, 0, 0.2514], ["Ga", "3a", 0, 0, 0]], "relaxed_in": "r²SCAN", "starting_structure": "a calculated one from the Alexandria database"}, "values": {"sites": {"Ca1": {"Vzz_1e21_V_per_m2": -1.79, "asymmetry": 0.0, "isotope": "43Ca", "quadrupole_coupling_size_MHz": 1.76, "highest_NQR_line_MHz": 0.377}, "Ca2": {"Vzz_1e21_V_per_m2": 1.46, "asymmetry": 0.0, "isotope": "43Ca", "quadrupole_coupling_size_MHz": 1.44, "highest_NQR_line_MHz": 0.309}, "Zn": {"Vzz_1e21_V_per_m2": -0.81, "asymmetry": 0.0, "isotope": "67Zn", "quadrupole_coupling_size_MHz": 2.39, "highest_NQR_line_MHz": 0.718}, "Ga": {"Vzz_1e21_V_per_m2": 0.14, "asymmetry": 0.0, "Vzz_axis": "along c (towards a neighbouring Ca)", "isotope": "69Ga", "quadrupole_coupling_size_MHz": 0.593, "highest_NQR_line_MHz": 0.297}}}, "ground_state": {"method": "r²SCAN", "program": "dft", "energy_above_hull_meV_per_atom": 78, "magnetic_order": "none"}, "notes_on_the_results": {"notes": ["By Löwdin's projections, Ga's p orbital along the axis of Vzz holds 1.00 electrons, and the two across it 0.98 each on average. These counts move charge from anions to cations, so they compare only between sites with like neighbours, and to about 0.03 electron. In our tests an imbalance of under 0.2 electron followed the gradient poorly.", "At Ca1, Ca2 and Zn, a coarser mesh of k-points may change the gradient by up to a quarter, or by 0.04 × 10²¹ V/m² where it is small."]}, "run_times": {"this_property": ["r²SCAN single point with electric field gradients, 2 runs (7 atoms): 14 s (1,323 k-points) and 15 s (2,048 k-points) on 16 vCPUs (Intel Xeon).", "r²SCAN single point (7 atoms, 500 k-points): 19 s on 4 vCPUs (Intel Xeon).", "Together these used 9.0 vCPU-minutes."]}}